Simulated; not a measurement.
{"formula": "Hf(SO4)2", "space_group": "Pnma", "property": "infrared spectrum", "method": {"name": "r²SCAN, from the harmonic vibrations at Γ and the Born charges", "program": "dft", "known_error": "In our tests of r²SCAN on 200 measured infrared and Raman lines of 41 crystals, half of the frequencies were within 1.6% and nine in ten within 7%, soft ones worst, but no intensity was compared with a measurement."}, "notes": ["By symmetry, the optical modes are 20Ag + 13B1g + 20B2g + 13B3g, seen in Raman spectra alone; 19B1u + 12B2u + 19B3u, seen in infrared spectra alone; and 13Au, seen in neither.", "Only a few kinds of bond are examined in naming a mode's motion, so it may also stretch others.", "The lines are at their harmonic, transverse frequencies. Stability away from Γ wasn't calculated. Intensities are areas, averaged over directions and for a mole of the formula as it's written. A relative one has the largest as 100, and is null where symmetry forbids the line. Brackets give the direction of the field that is absorbed. Only the main shares of the kinetic energy are given.", "The values leave out spin–orbit coupling.", "The remaining notes are on the crystal's structure and ground state.", "The gap in r²SCAN is typically 20 to 30% too narrow, by our tests."], "caution": "Some of these results are doubtful; see the notes after them.", "structure": {"cell": {"a": 8.594, "b": 5.447, "c": 10.913}, "sites": [["Hf", "4c", 0.2448, 0.25, 0.1036], ["S", "4c", 0.1467, 0.25, 0.4072], ["S", "4c", 0.4986, 0.25, 0.6554], ["O", "4c", 0.07, 0.25, 0.9677], ["O", "4c", 0.1077, 0.25, 0.746], ["O", "4c", 0.2612, 0.25, 0.307], ["O", "4c", 0.4869, 0.25, 0.1428], ["O", "8d", 0.1057, 0.5327, 0.1621], ["O", "8d", 0.1674, 0.0287, 0.4825]], "relaxed_in": "r²SCAN", "starting_structure": "a calculated one from the Materials Cloud three-dimensional crystals database, as copied in the data set Massive Atomic Diversity"}, "values": {"infrared_active_lines": 50, "strongest_line_cm-1": 1021, "its_intensity_km_per_mol": 1931, "total_intensity_km_per_mol": 11409, "highest_polar_longitudinal_frequency_cm-1": 1364, "lines": [{"frequency_cm-1": 43, "symmetry": "Au", "relative_intensity": null, "raman_active": false, "kinetic_energy": "O 47%, Hf 43%"}, {"frequency_cm-1": 49, "symmetry": "B3g", "relative_intensity": null, "raman_active": true, "kinetic_energy": "O 79%, Hf 17%", "motion": "turns SO₄ groups"}, {"frequency_cm-1": 62, "symmetry": "B1g", "relative_intensity": null, "raman_active": true, "kinetic_energy": "O 71%, Hf 22%", "motion": "turns SO₄ groups"}, {"frequency_cm-1": 82, "symmetry": "Ag", "relative_intensity": null, "raman_active": true, "kinetic_energy": "Hf 48%, O 45%"}, {"frequency_cm-1": 82, "symmetry": "B3u (∥ a)", "relative_intensity": 0, "raman_active": false, "kinetic_energy": "O 64%, S 20%, Hf 16%", "motion": "shifts SO₄ groups"}, {"frequency_cm-1": 84, "symmetry": "B1u (∥ c)", "relative_intensity": 0, "raman_active": false, "kinetic_energy": "Hf 56%, O 31%"}, {"frequency_cm-1": 86, "symmetry": "B2g", "relative_intensity": null, "raman_active": true, "kinetic_energy": "O 85%", "motion": "turns SO₄ groups"}, {"frequency_cm-1": 86, "symmetry": "B2u (∥ b)", "relative_intensity": 0, "raman_active": false, "kinetic_energy": "O 95%", "motion": "turns SO₄ groups"}, {"frequency_cm-1": 97, "symmetry": "Au", "relative_intensity": null, "raman_active": false, "kinetic_energy": "O 67%, Hf 26%"}, {"frequency_cm-1": 97, "symmetry": "B3g", "relative_intensity": null, "raman_active": true, "kinetic_energy": "O 55%, Hf 42%"}, {"frequency_cm-1": 98, "symmetry": "B3g", "relative_intensity": null, "raman_active": true, "kinetic_energy": "O 74%, Hf 18%", "motion": "turns SO₄ groups"}, {"frequency_cm-1": 104, "symmetry": "B1g", "relative_intensity": null, "raman_active": true, "kinetic_energy": "O 60%, Hf 37%", "motion": "turns SO₄ groups"}, {"frequency_cm-1": 112, "symmetry": "Ag", "relative_intensity": null, "raman_active": true, "kinetic_energy": "Hf 51%, O 44%"}, {"frequency_cm-1": 129, "symmetry": "B1u (∥ c)", "relative_intensity": 0, "raman_active": false, "kinetic_energy": "O 75%"}, {"frequency_cm-1": 132, "symmetry": "Ag", "relative_intensity": null, "raman_active": true, "kinetic_energy": "Hf 42%, O 41%, S 18%"}, {"frequency_cm-1": 134, "symmetry": "B1g", "relative_intensity": null, "raman_active": true, "kinetic_energy": "O 70%, Hf 22%"}, {"frequency_cm-1": 137, "symmetry": "B3u (∥ a)", "relative_intensity": 0, "raman_active": false, "kinetic_energy": "Hf 48%, O 44%"}, {"frequency_cm-1": 147, "symmetry": "B2g", "relative_intensity": null, "raman_active": true, "kinetic_energy": "Hf 89%"}, {"frequency_cm-1": 155, "symmetry": "Au", "relative_intensity": null, "raman_active": false, "kinetic_energy": "O 93%", "motion": "turns SO₄ groups"}, {"frequency_cm-1": 159, "symmetry": "B2g", "relative_intensity": null, "raman_active": true, "kinetic_energy": "Hf 47%, O 36%, S 17%"}, {"frequency_cm-1": 176, "symmetry": "Au", "relative_intensity": null, "raman_active": false, "kinetic_energy": "O 87%"}, {"frequency_cm-1": 180, "symmetry": "B3g", "relative_intensity": null, "raman_active": true, "kinetic_energy": "O 88%", "motion": "turns SO₄ groups"}, {"frequency_cm-1": 183, "symmetry": "B2u (∥ b)", "relative_intensity": 20, "raman_active": false, "kinetic_energy": "O 64%, Hf 30%"}, {"frequency_cm-1": 193, "symmetry": "Ag", "relative_intensity": null, "raman_active": true, "kinetic_energy": "O 73%, S 27%", "motion": "shifts SO₄ groups"}, {"frequency_cm-1": 193, "symmetry": "B2u (∥ b)", "relative_intensity": 7, "raman_active": false, "kinetic_energy": "O 86%", "motion": "turns SO₄ groups"}, {"frequency_cm-1": 195, "symmetry": "B1g", "relative_intensity": null, "raman_active": true, "kinetic_energy": "O 93%", "motion": "turns SO₄ groups"}, {"frequency_cm-1": 195, "symmetry": "B1u (∥ c)", "relative_intensity": 18, "raman_active": false, "kinetic_energy": "O 48%, Hf 42%"}, {"frequency_cm-1": 197, "symmetry": "B2g", "relative_intensity": null, "raman_active": true, "kinetic_energy": "O 69%, Hf 18%"}, {"frequency_cm-1": 201, "symmetry": "B3u (∥ a)", "relative_intensity": 7, "raman_active": false, "kinetic_energy": "O 70%, S 16%"}, {"frequency_cm-1": 206, "symmetry": "B1g", "relative_intensity": null, "raman_active": true, "kinetic_energy": "O 94%", "motion": "turns SO₄ groups"}, {"frequency_cm-1": 207, "symmetry": "B3u (∥ a)", "relative_intensity": 19, "raman_active": false, "kinetic_energy": "O 56%, Hf 36%"}, {"frequency_cm-1": 217, "symmetry": "Au", "relative_intensity": null, "raman_active": false, "kinetic_energy": "O 94%", "motion": "turns SO₄ groups"}, {"frequency_cm-1": 217, "symmetry": "Ag", "relative_intensity": null, "raman_active": true, "kinetic_energy": "O 50%, Hf 37%", "motion": "shifts SO₄ groups"}, {"frequency_cm-1": 218, "symmetry": "B3g", "relative_intensity": null, "raman_active": true, "kinetic_energy": "O 93%", "motion": "turns SO₄ groups"}, {"frequency_cm-1": 222, "symmetry": "B1g", "relative_intensity": null, "raman_active": true, "kinetic_energy": "O 82%"}, {"frequency_cm-1": 222, "symmetry": "B1u (∥ c)", "relative_intensity": 7, "raman_active": false, "kinetic_energy": "O 54%, Hf 36%"}, {"frequency_cm-1": 225, "symmetry": "B2u (∥ b)", "relative_intensity": 0, "raman_active": false, "kinetic_energy": "O 91%", "motion": "turns SO₄ groups"}, {"frequency_cm-1": 233, "symmetry": "B2u (∥ b)", "relative_intensity": 5, "raman_active": false, "kinetic_energy": "O 84%"}, {"frequency_cm-1": 234, "symmetry": "Ag", "relative_intensity": null, "raman_active": true, "kinetic_energy": "O 76%, S 17%", "motion": "shifts SO₄ groups"}, {"frequency_cm-1": 235, "symmetry": "Au", "relative_intensity": null, "raman_active": false, "kinetic_energy": "O 66%, Hf 22%", "motion": "shifts SO₄ groups"}, {"frequency_cm-1": 237, "symmetry": "B1u (∥ c)", "relative_intensity": 0, "raman_active": false, "kinetic_energy": "O 83%, S 15%"}, {"frequency_cm-1": 238, "symmetry": "B2g", "relative_intensity": null, "raman_active": true, "kinetic_energy": "O 64%, S 26%", "motion": "shifts SO₄ groups"}, {"frequency_cm-1": 249, "symmetry": "B3g", "relative_intensity": null, "raman_active": true, "kinetic_energy": "O 79%"}, {"frequency_cm-1": 251, "symmetry": "B3u (∥ a)", "relative_intensity": 1, "raman_active": false, "kinetic_energy": "O 66%, S 25%", "motion": "shifts SO₄ groups"}, {"frequency_cm-1": 260, "symmetry": "B2g", "relative_intensity": null, "raman_active": true, "kinetic_energy": "O 68%, S 31%", "motion": "shifts SO₄ groups"}, {"frequency_cm-1": 260, "symmetry": "B3g", "relative_intensity": null, "raman_active": true, "kinetic_energy": "O 79%, S 18%", "motion": "shifts SO₄ groups"}, {"frequency_cm-1": 267, "symmetry": "B1g", "relative_intensity": null, "raman_active": true, "kinetic_energy": "O 76%, S 19%", "motion": "shifts SO₄ groups"}, {"frequency_cm-1": 272, "symmetry": "B1u (∥ c)", "relative_intensity": 0, "raman_active": false, "kinetic_energy": "O 65%, S 34%", "motion": "shifts SO₄ groups"}, {"frequency_cm-1": 272, "symmetry": "B2u (∥ b)", "relative_intensity": 0, "raman_active": false, "kinetic_energy": "O 98%", "motion": "turns SO₄ groups"}, {"frequency_cm-1": 284, "symmetry": "B2g", "relative_intensity": null, "raman_active": true, "kinetic_energy": "O 60%, Hf 20%, S 20%", "motion": "shifts SO₄ groups"}, {"frequency_cm-1": 288, "symmetry": "B3u (∥ a)", "relative_intensity": 0, "raman_active": false, "kinetic_energy": "O 57%, Hf 23%, S 20%", "motion": "shifts SO₄ groups"}, {"frequency_cm-1": 296, "symmetry": "Ag", "relative_intensity": null, "raman_active": true, "kinetic_energy": "O 78%, S 21%", "motion": "shifts SO₄ groups"}, {"frequency_cm-1": 301, "symmetry": "Au", "relative_intensity": null, "raman_active": false, "kinetic_energy": "O 99%", "motion": "turns SO₄ groups"}, {"frequency_cm-1": 303, "symmetry": "B2g", "relative_intensity": null, "raman_active": true, "kinetic_energy": "O 87%", "motion": "turns SO₄ groups"}, {"frequency_cm-1": 314, "symmetry": "Ag", "relative_intensity": null, "raman_active": true, "kinetic_energy": "O 76%"}, {"frequency_cm-1": 318, "symmetry": "B1u (∥ c)", "relative_intensity": 0, "raman_active": false, "kinetic_energy": "O 93%", "motion": "turns SO₄ groups"}, {"frequency_cm-1": 326, "symmetry": "B3u (∥ a)", "relative_intensity": 1, "raman_active": false, "kinetic_energy": "O 91%", "motion": "turns SO₄ groups"}, {"frequency_cm-1": 421, "symmetry": "B3u (∥ a)", "relative_intensity": 0, "raman_active": false, "kinetic_energy": "O 99%", "motion": "bends SO₄ groups"}, {"frequency_cm-1": 422, "symmetry": "B1u (∥ c)", "relative_intensity": 0, "raman_active": false, "kinetic_energy": "O 99%", "motion": "bends SO₄ groups"}, {"frequency_cm-1": 425, "symmetry": "Au", "relative_intensity": null, "raman_active": false, "kinetic_energy": "O 98%", "motion": "bends SO₄ groups"}, {"frequency_cm-1": 426, "symmetry": "B2u (∥ b)", "relative_intensity": 0, "raman_active": false, "kinetic_energy": "O 100%", "motion": "bends SO₄ groups"}, {"frequency_cm-1": 433, "symmetry": "Au", "relative_intensity": null, "raman_active": false, "kinetic_energy": "O 99%", "motion": "bends SO₄ groups"}, {"frequency_cm-1": 439, "symmetry": "B2u (∥ b)", "relative_intensity": 0, "raman_active": false, "kinetic_energy": "O 98%", "motion": "bends SO₄ groups"}, {"frequency_cm-1": 441, "symmetry": "B2g", "relative_intensity": null, "raman_active": true, "kinetic_energy": "O 98%", "motion": "bends SO₄ groups"}, {"frequency_cm-1": 446, "symmetry": "Ag", "relative_intensity": null, "raman_active": true, "kinetic_energy": "O 99%", "motion": "bends SO₄ groups"}, {"frequency_cm-1": 451, "symmetry": "B1u (∥ c)", "relative_intensity": 0, "raman_active": false, "kinetic_energy": "O 98%", "motion": "bends SO₄ groups"}, {"frequency_cm-1": 452, "symmetry": "B3g", "relative_intensity": null, "raman_active": true, "kinetic_energy": "O 99%", "motion": "bends SO₄ groups"}, {"frequency_cm-1": 455, "symmetry": "B1g", "relative_intensity": null, "raman_active": true, "kinetic_energy": "O 100%", "motion": "bends SO₄ groups"}, {"frequency_cm-1": 456, "symmetry": "Ag", "relative_intensity": null, "raman_active": true, "kinetic_energy": "O 96%", "motion": "bends SO₄ groups"}, {"frequency_cm-1": 457, "symmetry": "B3u (∥ a)", "relative_intensity": 1, "raman_active": false, "kinetic_energy": "O 98%", "motion": "bends SO₄ groups"}, {"frequency_cm-1": 462, "symmetry": "B2g", "relative_intensity": null, "raman_active": true, "kinetic_energy": "O 95%", "motion": "bends SO₄ groups"}, {"frequency_cm-1": 479, "symmetry": "B1g", "relative_intensity": null, "raman_active": true, "kinetic_energy": "O 99%", "motion": "bends SO₄ groups"}, {"frequency_cm-1": 483, "symmetry": "B3g", "relative_intensity": null, "raman_active": true, "kinetic_energy": "O 100%", "motion": "bends SO₄ groups"}, {"frequency_cm-1": 578, "symmetry": "B1u (∥ c)", "relative_intensity": 2, "raman_active": false, "kinetic_energy": "O 73%, S 26%", "motion": "bends SO₄ groups"}, {"frequency_cm-1": 579, "symmetry": "B3u (∥ a)", "relative_intensity": 6, "raman_active": false, "kinetic_energy": "O 72%, S 28%", "motion": "bends SO₄ groups"}, {"frequency_cm-1": 582, "symmetry": "Ag", "relative_intensity": null, "raman_active": true, "kinetic_energy": "O 73%, S 27%", "motion": "bends SO₄ groups"}, {"frequency_cm-1": 586, "symmetry": "B2g", "relative_intensity": null, "raman_active": true, "kinetic_energy": "O 75%, S 25%", "motion": "bends SO₄ groups"}, {"frequency_cm-1": 600, "symmetry": "B1u (∥ c)", "relative_intensity": 4, "raman_active": false, "kinetic_energy": "O 72%, S 28%", "motion": "bends SO₄ groups"}, {"frequency_cm-1": 603, "symmetry": "B3u (∥ a)", "relative_intensity": 0, "raman_active": false, "kinetic_energy": "O 76%, S 24%", "motion": "bends SO₄ groups"}, {"frequency_cm-1": 607, "symmetry": "Ag", "relative_intensity": null, "raman_active": true, "kinetic_energy": "O 77%, S 22%", "motion": "bends SO₄ groups"}, {"frequency_cm-1": 608, "symmetry": "B2g", "relative_intensity": null, "raman_active": true, "kinetic_energy": "O 78%, S 22%", "motion": "bends SO₄ groups"}, {"frequency_cm-1": 617, "symmetry": "B1g", "relative_intensity": null, "raman_active": true, "kinetic_energy": "O 66%, S 34%", "motion": "bends SO₄ groups"}, {"frequency_cm-1": 620, "symmetry": "B2u (∥ b)", "relative_intensity": 4, "raman_active": false, "kinetic_energy": "O 65%, S 34%", "motion": "bends SO₄ groups"}, {"frequency_cm-1": 620, "symmetry": "Au", "relative_intensity": null, "raman_active": false, "kinetic_energy": "O 66%, S 34%", "motion": "bends SO₄ groups"}, {"frequency_cm-1": 620, "symmetry": "Ag", "relative_intensity": null, "raman_active": true, "kinetic_energy": "O 67%, S 33%", "motion": "bends SO₄ groups"}, {"frequency_cm-1": 622, "symmetry": "B3g", "relative_intensity": null, "raman_active": true, "kinetic_energy": "O 71%, S 29%", "motion": "bends SO₄ groups"}, {"frequency_cm-1": 630, "symmetry": "B3u (∥ a)", "relative_intensity": 0, "raman_active": false, "kinetic_energy": "O 67%, S 32%", "motion": "bends SO₄ groups"}, {"frequency_cm-1": 634, "symmetry": "B2g", "relative_intensity": null, "raman_active": true, "kinetic_energy": "O 72%, S 27%", "motion": "bends SO₄ groups"}, {"frequency_cm-1": 635, "symmetry": "B2u (∥ b)", "relative_intensity": 0, "raman_active": false, "kinetic_energy": "O 63%, S 36%", "motion": "bends SO₄ groups"}, {"frequency_cm-1": 635, "symmetry": "Au", "relative_intensity": null, "raman_active": false, "kinetic_energy": "O 63%, S 36%", "motion": "bends SO₄ groups"}, {"frequency_cm-1": 637, "symmetry": "B3g", "relative_intensity": null, "raman_active": true, "kinetic_energy": "O 62%, S 36%", "motion": "bends SO₄ groups"}, {"frequency_cm-1": 640, "symmetry": "B1u (∥ c)", "relative_intensity": 4, "raman_active": false, "kinetic_energy": "O 66%, S 34%", "motion": "bends SO₄ groups"}, {"frequency_cm-1": 641, "symmetry": "Ag", "relative_intensity": null, "raman_active": true, "kinetic_energy": "O 76%, S 23%", "motion": "bends SO₄ groups"}, {"frequency_cm-1": 641, "symmetry": "B1g", "relative_intensity": null, "raman_active": true, "kinetic_energy": "O 67%, S 31%", "motion": "bends SO₄ groups"}, {"frequency_cm-1": 647, "symmetry": "B2g", "relative_intensity": null, "raman_active": true, "kinetic_energy": "O 74%, S 25%", "motion": "bends SO₄ groups"}, {"frequency_cm-1": 649, "symmetry": "B1u (∥ c)", "relative_intensity": 0, "raman_active": false, "kinetic_energy": "O 73%, S 25%", "motion": "bends SO₄ groups"}, {"frequency_cm-1": 649, "symmetry": "B3u (∥ a)", "relative_intensity": 0, "raman_active": false, "kinetic_energy": "O 70%, S 30%", "motion": "bends SO₄ groups"}, {"frequency_cm-1": 1018, "symmetry": "B3g", "relative_intensity": null, "raman_active": true, "kinetic_energy": "O 63%, S 37%", "motion": "stretches S–O antisymmetrically"}, {"frequency_cm-1": 1019, "symmetry": "Au", "relative_intensity": null, "raman_active": false, "kinetic_energy": "O 63%, S 37%", "motion": "stretches S–O antisymmetrically"}, {"frequency_cm-1": 1019, "symmetry": "B1g", "relative_intensity": null, "raman_active": true, "kinetic_energy": "O 63%, S 36%", "motion": "stretches S–O antisymmetrically"}, {"frequency_cm-1": 1021, "symmetry": "B2u (∥ b)", "relative_intensity": 100, "raman_active": false, "kinetic_energy": "O 63%, S 37%", "motion": "stretches S–O antisymmetrically"}, {"frequency_cm-1": 1046, "symmetry": "Ag", "relative_intensity": null, "raman_active": true, "kinetic_energy": "O 64%, S 36%", "motion": "stretches S–O antisymmetrically"}, {"frequency_cm-1": 1051, "symmetry": "B2g", "relative_intensity": null, "raman_active": true, "kinetic_energy": "O 69%, S 31%", "motion": "stretches S–O antisymmetrically"}, {"frequency_cm-1": 1056, "symmetry": "B1u (∥ c)", "relative_intensity": 4, "raman_active": false, "kinetic_energy": "O 92%", "motion": "stretches S–O"}, {"frequency_cm-1": 1061, "symmetry": "B3u (∥ a)", "relative_intensity": 26, "raman_active": false, "kinetic_energy": "O 84%, S 16%", "motion": "stretches S–O"}, {"frequency_cm-1": 1063, "symmetry": "Ag", "relative_intensity": null, "raman_active": true, "kinetic_energy": "O 60%, S 40%", "motion": "stretches S–O antisymmetrically"}, {"frequency_cm-1": 1067, "symmetry": "B2g", "relative_intensity": null, "raman_active": true, "kinetic_energy": "O 76%, S 23%", "motion": "stretches S–O"}, {"frequency_cm-1": 1073, "symmetry": "B1u (∥ c)", "relative_intensity": 0, "raman_active": false, "kinetic_energy": "O 84%, S 16%", "motion": "stretches S–O"}, {"frequency_cm-1": 1074, "symmetry": "Ag", "relative_intensity": null, "raman_active": true, "kinetic_energy": "O 93%", "motion": "stretches S–O"}, {"frequency_cm-1": 1082, "symmetry": "B3u (∥ a)", "relative_intensity": 34, "raman_active": false, "kinetic_energy": "O 76%, S 24%", "motion": "stretches S–O"}, {"frequency_cm-1": 1083, "symmetry": "B3u (∥ a)", "relative_intensity": 81, "raman_active": false, "kinetic_energy": "O 59%, S 41%", "motion": "stretches S–O antisymmetrically"}, {"frequency_cm-1": 1086, "symmetry": "B2g", "relative_intensity": null, "raman_active": true, "kinetic_energy": "O 79%, S 21%", "motion": "stretches S–O"}, {"frequency_cm-1": 1090, "symmetry": "B3u (∥ a)", "relative_intensity": 1, "raman_active": false, "kinetic_energy": "O 96%", "motion": "stretches S–O"}, {"frequency_cm-1": 1091, "symmetry": "B2g", "relative_intensity": null, "raman_active": true, "kinetic_energy": "O 82%, S 18%", "motion": "stretches S–O"}, {"frequency_cm-1": 1098, "symmetry": "B1u (∥ c)", "relative_intensity": 11, "raman_active": false, "kinetic_energy": "O 74%, S 26%", "motion": "stretches S–O"}, {"frequency_cm-1": 1106, "symmetry": "Ag", "relative_intensity": null, "raman_active": true, "kinetic_energy": "O 90%", "motion": "stretches S–O"}, {"frequency_cm-1": 1108, "symmetry": "B2u (∥ b)", "relative_intensity": 88, "raman_active": false, "kinetic_energy": "O 60%, S 40%", "motion": "stretches S–O antisymmetrically"}, {"frequency_cm-1": 1109, "symmetry": "Au", "relative_intensity": null, "raman_active": false, "kinetic_energy": "O 59%, S 41%", "motion": "stretches S–O antisymmetrically"}, {"frequency_cm-1": 1117, "symmetry": "B3g", "relative_intensity": null, "raman_active": true, "kinetic_energy": "O 58%, S 42%", "motion": "stretches S–O antisymmetrically"}, {"frequency_cm-1": 1119, "symmetry": "B1g", "relative_intensity": null, "raman_active": true, "kinetic_energy": "O 57%, S 43%", "motion": "stretches S–O antisymmetrically"}, {"frequency_cm-1": 1121, "symmetry": "B1u (∥ c)", "relative_intensity": 62, "raman_active": false, "kinetic_energy": "O 63%, S 37%", "motion": "stretches S–O antisymmetrically"}, {"frequency_cm-1": 1133, "symmetry": "Ag", "relative_intensity": null, "raman_active": true, "kinetic_energy": "O 66%, S 34%", "motion": "stretches S–O antisymmetrically"}, {"frequency_cm-1": 1183, "symmetry": "B2g", "relative_intensity": null, "raman_active": true, "kinetic_energy": "O 67%, S 32%", "motion": "stretches S–O antisymmetrically"}, {"frequency_cm-1": 1226, "symmetry": "B1u (∥ c)", "relative_intensity": 44, "raman_active": false, "kinetic_energy": "O 65%, S 35%", "motion": "stretches S–O antisymmetrically"}, {"frequency_cm-1": 1271, "symmetry": "B3u (∥ a)", "relative_intensity": 12, "raman_active": false, "kinetic_energy": "O 62%, S 38%", "motion": "stretches S–O antisymmetrically"}, {"frequency_cm-1": 1311, "symmetry": "Ag", "relative_intensity": null, "raman_active": true, "kinetic_energy": "O 57%, S 43%", "motion": "stretches S–O antisymmetrically"}, {"frequency_cm-1": 1322, "symmetry": "B3u (∥ a)", "relative_intensity": 5, "raman_active": false, "kinetic_energy": "O 59%, S 41%", "motion": "stretches S–O antisymmetrically"}, {"frequency_cm-1": 1334, "symmetry": "B1u (∥ c)", "relative_intensity": 11, "raman_active": false, "kinetic_energy": "O 57%, S 43%", "motion": "stretches S–O antisymmetrically"}, {"frequency_cm-1": 1363, "symmetry": "B2g", "relative_intensity": null, "raman_active": true, "kinetic_energy": "O 57%, S 43%", "motion": "stretches S–O antisymmetrically"}]}, "ground_state": {"method": "r²SCAN", "program": "dft", "energy_above_hull_meV_per_atom": 0, "magnetic_order": "none"}, "notes_on_the_results": {"notes": ["The second strongest line, at 1108 cm⁻¹, is 88% as strong as the strongest, so a small error could make them change places.", "The Born charges, as means over directions and each element's atoms, are 5.97 for Hf, 4.40 for S and −1.85 for O. A line's dipole needn't follow from the mean Born charges, since their principal values run from −4.08 to −0.91 for O."]}, "run_times": {"this_property": ["r²SCAN DFPT Γ-point phonons, permittivity and Born charges with their ground state (44 atoms, 24 k-points, further k-points of its own for the field's response): 2.4 min on 16 vCPUs (AMD EPYC)."]}}